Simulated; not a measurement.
{"film": "amorphous In–Ga–Zn oxide (In:Ga:Zn = 2:1:2)", "defect": "one added H", "series": "Added H atoms in amorphous In–Ga–Zn oxide (In:Ga:Zn = 2:1:2), from site to site", "method": "Plane-wave PAW DFT in our DFT code, at the one k-point (¼, ¼, ¼) and at the film's own fixed lattice. r²SCAN found the structures, with the middle of a smooth cutoff at 330 eV in the searches and then at 540 eV. HSE06, DD-PBE0 and HISS are single points at those structures, at 510 eV. DD-PBE0 has 1/ε∞ = 0.265 of exact exchange, by the film's calculated ε∞, and HISS is a double range-separated hybrid. An even number of electrons was relaxed without spin, and then tested for a lower magnetic state in r²SCAN, but in the hybrids only at saddles with a narrow gap. \"HSE06, relaxed\" is no single point, but has each structure converged again in HSE06. At each charge DFT relaxed starting structures about the site, and for a full shell that stayed there a learned potential proposed more. The lowest form at the site was taken, which needn't be the lowest in the cell. Where hops were searched, it then settled, step by step, into any lower minimum that it reaches with its electrons kept, either over less than 0.2 eV or, if that minimum is no hop away, by a way no higher than its lowest hop. Values are for the settled form unless they say otherwise. H was searched throughout one sphere, of radius 3.5 Å about an O, so its forms lie at different places. At +1 it's a hydroxyl. At −1 it was searched as H⁻ on metal, and separately as a hydroxyl beside two electrons that metals trap within 4.2 Å of the H, and a level takes the lower of those in each method unless it says otherwise. That second search mostly began by drawing two metals together as the O between them made way. It had no learned potential, hops or settling, so how fast its form arises is unknown, and charge 0 wasn't started from it. A formation energy has the Fermi level at the conduction edge, counts O from ½O₂ and H from ½H₂ at rest, and has Kumagai and Oba's correction for a charge's images. A level (q/q′) is the Fermi level at which those charges tie. Levels are counted from the same method's conduction edge in the perfect cell, with its atoms at rest, so a negative one is in the gap and a positive one in the band. That edge is at Γ, from a 2×2×2 mesh. Electrons that spread over more than a quarter of the atoms are the band's, and give no value. Atoms' shares and charges, lengths and harmonic wavenumbers are r²SCAN's. A free energy adds the ideal gas and three modes for each atom that comes or goes, and no other change in the film's vibrations or edges. To see whether the glass itself had relaxed, each full shell's form was undone, with any missing O put back in the best of up to 25 holes. A form one hop away wasn't, and may include such a gain. It's the end of one of the lowest few hops, and others may end lower. In, Ga and Zn count as bonded to O within 2.65, 2.35 and 2.5 Å, and to H within 2.45, 2.2 and 2.25. A bond to O is broken or made if it passes that by 0.15 Å on both sides. Coordinates are in Å from the O, the vacant site, the H or the middle of two H.", "film's_making": "The film is modelled by 7 cubic, periodic and stoichiometric cells of 161 atoms, with no surface and no hydrogen of their own. A learned potential cooled each from a melt, at 10 K/ps from 1,900 to 700 K, at no pressure. 1 more of this film's cells was dropped for beginning to crystallise. r²SCAN relaxed the cells to zero pressure, though a cube keeps a shear stress of about 1 GPa, and aged them: it put a vacancy (neutral, and +2) or a proton at each O, or a hydride beside each metal atom, relaxed, undid that and relaxed again, and kept any form that was over 0.04 eV lower with no O–O or metal–metal bond. A wider search can still find lower ones. A sputtered or ALD film isn't made so, and its structure may differ.", "known_errors": "At 34 sites r²SCAN's search was repeated with twice the effort and another seed. Of their 60 forms, 49 kept their energy within 0.05 eV. Seven came out lower, by up to 0.4 eV (about 30% of r²SCAN's gap), and four higher, by up to 0.75. Forms in five compositions were relaxed again in cells eight times as large, in r²SCAN at the lower cutoff and with no new search. Some bare vacancies then gave their electrons to the band, and fell by 0.4 to 1.5 eV (30% of r²SCAN's gap or more), so the small cell can hold forms that a film wouldn't. They were all three neutral ones whose filled level lay within 0.3 eV of the conduction edge, three of 13 from there to 0.7, and seven of nine at +1 within 0.6, but none of 13 deeper forms. With electrons kept at the defect, 39 levels moved by 0.05 eV (root mean square; 4% of that gap), and 81 formation energies by 0.06, but 20 others, in which more than five atoms move over 0.5 Å, by 0.18 (15%). At the same structures, 16 r²SCAN levels differed in VASP by 0.04 eV, and 40 formation energies by 0.07 (root mean squares; 3 and 5% of the gap). From each method's conduction edge, 29 levels lay on average 0.57 eV higher in r²SCAN than in the RPA with G₀W₀'s edge, and 0.40 higher in HSE06 (19 and 14% of G₀W₀'s gap). DD-PBE0's and HISS's differed from the RPA's by 2 and 5% of it (root mean squares), though their gaps are 17% wider. Those tests were made before the hydroxyl was searched at −1. With about twice the starts its energy stayed within 0.05 eV at 17 of 24 sites, fell at six, by up to 0.3 eV (about 25% of r²SCAN's gap), and rose at one, by 0.4. A site then also starts from the whole cell's other minima, which lowered about one in eight, by a median of 0.3 eV and up to 1.2. Others may be missed by as much. In cells eight times as large, 20 forms with two electrons trapped beside one H were relaxed again too. Five of the nine whose filled level lay over r²SCAN's conduction edge or within 0.3 eV of it gave them to the band, but none of 11 deeper ones. With their electrons kept, their levels moved by 0.05 eV (root mean square; 3% of r²SCAN's gap). With the hydroxyl, 13 r²SCAN levels differed in VASP by 0.02 eV (2% of the gap), and 11 lay on average 0.57 eV over the RPA's, HSE06's 0.36 over, DD-PBE0's 0.04 under and HISS's 0.06 over (19, 12, 1 and 2% of G₀W₀'s gap). The correction for images puts its whole charge at the H, which by a model of two point charges lowers its level by about 0.02 eV.", "lab_check": "We found no measured thermodynamic level or formation energy of this defect in an amorphous film, so those and their trends with composition are unchecked. r²SCAN and HSE06 make H a shallow donor in crystalline ZnO, In₂O₃ and β-Ga₂O₃, as H or muonium is observed to be, while DD-PBE0 and HISS put its (+1/−1) level 0.3 eV under β-Ga₂O₃'s conduction edge. In dense amorphous InGaZnO₄ each method makes the lowest H⁺ stabler than the lowest H⁻ up to the conduction edge, in all eight cells, and in HSE06 no neutral atom was stable at any of 58 sites, as measured carriers and muons imply. A hydroxyl beside two trapped electrons, which was searched after that check, is stabler than the cell's lowest H⁺ at the edge in one of them in DD-PBE0 and HISS, and in none in r²SCAN or HSE06. With no bar set, H⁻'s filled level there (at the 50 or so sites where it stood out from the valence band) was on average 27% shallower in HSE06 than a measured state that grows with H but may be OH's, and 3 to 6% deeper in HISS and DD-PBE0. Five of hydrogen's harmonic wavenumbers in crystalline ZnO and In₂O₃ were 5.3% from measured ones in r²SCAN (root mean square, with the stretches' anharmonicity taken out), which just misses our bar of 5%. HSE06's gap of amorphous InGaZnO₄ is 21% under measured ones, and DD-PBE0's and HISS's are 8 to 9% over.", "cell": {"atoms": "In28 Ga14 Zn28 O91", "side_Å": 12.82, "film's_density_g/cm³": 6.03}, "site": "cell 6, site 137, an O that was chosen at random, apart from its cell's others", "cell's_gap_eV": {"r²SCAN": 1.3, "HSE06": 2.38, "DD-PBE0": 3.22, "HISS": 3.32, "HSE06, relaxed": 2.44}, "calculated_static_permittivity_in_the_correction": 13.2, "charges": [{"charge": "+1", "starting_structures": "57, of which 16 went to another place or bonding", "hydrogen_is": "a hydroxyl", "hydrogen": [{"nearest_O_Å": 0.981, "next_O_Å": 1.97, "between_those_O_Å": 2.95, "nearest_O's_metals": "Zn at 1.96 Å (4 O), Zn at 2.01 Å (4 O), In at 2.28 Å (6 O)", "Bader_charge_e": 0.61}], "from_the_chosen_site_Å": 3.31, "film's_change": {"furthest_move": "O by 0.41 Å"}, "atoms_within_3.5_Å_xyz": "H 0.00 0.00 0.00; O 0.34 -0.83 -0.39; O -0.85 1.68 0.60; Zn -1.18 -1.61 -1.46; Zn 2.28 -0.78 -0.68; O -2.07 0.13 -1.47; Ga -1.23 1.82 -1.29; In 0.51 -2.16 1.45; O 0.33 -0.45 2.82; O -1.55 -2.32 1.07; O 2.88 0.93 -0.07; In -0.99 1.16 2.77; O 2.51 -2.22 0.63; O 0.24 3.18 -1.22; Ga 0.04 3.35 0.84", "H's_wavenumbers_cm⁻¹": [3422, 986, 940], "formation_energy_eV": {"r²SCAN": -1.13, "HSE06": -0.99, "DD-PBE0": -0.64, "HISS": -0.7, "HSE06, relaxed": -0.94}, "of_which_the_images'_correction_in_r²SCAN_eV": 0.11, "to_add_for_a_free_energy_eV": {"for its H, against 0.05 bar of H₂": {"100 °C": 0.45, "250 °C": 0.57}}}, {"charge": "0", "searched_without": "any start from the hydroxyl beside trapped electrons, which with one electron may be a form too, and the lowest", "starting_structures": "2, of which 2 gave electrons to the conduction band", "no_form": "r²SCAN found none here, and the hybrids weren't tried."}, {"charge": "−1", "searched_as": "H⁻ on metal", "starting_structures": "45, of which 10 went to another place or bonding and 7 gave electrons to the conduction band", "hydrogen_is": "H on metal", "hydrogen": [{"nearest_O_Å": 2.56, "its_metals": "Zn at 1.64 Å (3 O), In at 2.07 Å (4 O)", "Bader_charge_e": -0.45}], "from_the_chosen_site_Å": 2.7, "film's_change": {"furthest_move": "O by 0.38 Å", "bonds_broken": "1 Zn–O"}, "atoms_within_3.5_Å_xyz": "H 0.00 0.00 0.00; Zn -0.09 -1.62 -0.23; In -0.91 0.55 -1.78; O -2.49 0.43 -0.42; O 0.06 -1.21 -2.27; O 2.19 1.38 -0.40; In -1.91 0.64 1.68; O -0.34 2.04 1.62; O -0.71 -1.24 2.38; In 1.77 1.80 1.58; O 1.15 -2.70 0.69; O -1.93 -2.35 0.25; O -0.10 2.38 -2.05; O 2.53 -0.06 2.13; In 1.38 -1.75 2.52", "H's_wavenumbers_cm⁻¹": [1493, 953, 722], "highest_filled_Kohn–Sham_level_with_over_8%_on_H,_where_near_or_over_the_valence_edge_eV": {"r²SCAN": -0.84, "HSE06": -1.78, "DD-PBE0": -2.6, "HISS": -2.57, "HSE06, relaxed": -1.8}, "formation_energy_eV": {"r²SCAN": 1.17, "HSE06": 1.05, "DD-PBE0": 0.68, "HISS": 0.68, "HSE06, relaxed": 1.02}, "of_which_the_images'_correction_in_r²SCAN_eV": 0.11, "to_add_for_a_free_energy_eV": {"for its H, against 0.05 bar of H₂": {"100 °C": 0.31, "250 °C": 0.43}}}, {"charge": "−1", "searched_as": "a hydroxyl beside two trapped electrons", "starting_structures": "95, of which 47 gave electrons to the conduction band, 15 went to another place or bonding and 3 trapped their charge elsewhere in the film", "hydrogen_is": "a hydroxyl", "hydrogen": [{"nearest_O_Å": 0.991, "next_O_Å": 1.71, "between_those_O_Å": 2.69, "nearest_O's_metals": "Zn at 2.02 Å (5 O), In at 2.33 Å (5 O), In at 2.33 Å (5 O)", "Bader_charge_e": 0.61}], "trapped_electrons": {"of_the_highest_filled_level": "In with 3 O has 24% (and gains 0.85 e), In with 5 O has 9% (and gains 0.32 e)", "closest_of_those_metals": "In–In at 2.84 Å, against 3.23 in the perfect film"}, "from_the_chosen_site_Å": 3.02, "film's_change": {"furthest_move": "O by 2.12 Å", "move_over_0.5_Å": "5 O and 2 In", "bonds_broken": "5 In–O", "bonds_made": "4 In–O and 1 Zn–O"}, "atoms_within_3.5_Å_xyz": "H 0.00 0.00 0.00; O -0.90 -0.42 0.09; O 1.51 0.60 -0.54; Zn -0.72 -2.34 -0.51; In -1.66 0.00 -2.08; In 2.08 1.23 1.39; In -2.75 0.42 1.21; O -0.60 -1.73 -2.46; O -0.70 1.73 -2.46; Zn 1.18 1.86 -2.19; O 0.87 -3.02 0.25; O 2.22 -0.69 2.18; In 3.04 -0.58 -1.28; In 0.89 -2.36 2.22; O -3.32 -0.03 -0.88", "H's_wavenumbers_cm⁻¹": [3200, 1011, 916], "trapped_electrons'_Kohn–Sham_level_eV": {"r²SCAN": -0.53, "HSE06": -1.17, "DD-PBE0": -1.95, "HISS": -1.74, "HSE06, relaxed": -1.23}, "formation_energy_eV": {"r²SCAN": 0.69, "HSE06": 0.41, "DD-PBE0": 0.05, "HISS": 0.11, "HSE06, relaxed": 0.39}, "of_which_the_images'_correction_in_r²SCAN_eV": 0.11, "relaxed_at_+1,_in_r²SCAN_at_the_lower_cutoff": {"over_the_form_given_at_+1_eV": 1.36, "film's_furthest_atom_from_its_first_place_Å": 1.97}}], "level_(+1/−1)_from_the_conduction_edge_eV": {"r²SCAN": 0.91, "HSE06": 0.7, "DD-PBE0": 0.35, "HISS": 0.41, "HSE06, relaxed": 0.67}, "that_level_with_each_form_at_−1_eV": {"searched as H⁻ on metal": {"r²SCAN": 1.15, "HSE06": 1.02, "DD-PBE0": 0.66, "HISS": 0.69, "HSE06, relaxed": 0.98}, "searched as a hydroxyl beside two trapped electrons": {"r²SCAN": 0.91, "HSE06": 0.7, "DD-PBE0": 0.35, "HISS": 0.41, "HSE06, relaxed": 0.67}}, "stable_charge_at_the_conduction_edge,_before_any_hop": {"r²SCAN": "+1", "HSE06": "+1", "DD-PBE0": "+1", "HISS": "+1", "HSE06, relaxed": "+1"}, "those_methods_agree_on_it": true, "notes": ["In the second form at −1, the film doesn't go back once the defect is undone, but in r²SCAN stays 1.27 eV over where it began."], "note_on_the_runs": "A run of rough relaxations has up to four, with the time of all and the steps of the longest.", "run_times": ["rough r²SCAN relaxations of a search, in our DFT code, 32 runs (161 to 162 atoms): 39 to 490 s each on 8 vCPUs (AMD EPYC).", "relaxations with a learned potential, and not DFT, 2 runs (162 atoms): 6 s each on one shared H100.", "r²SCAN relaxation and single point, in our DFT code, 4 runs (161 to 162 atoms): 206 to 273 s each on 8 vCPUs (AMD EPYC, Intel Xeon).", "single points in HSE06, DD-PBE0, HISS, with the search for lower states, in our DFT code, 3 runs (161 to 162 atoms): 39 to 62 s each on one H200.", "HSE06 relaxation and single point, in our DFT code, 3 runs (161 to 162 atoms): 20 to 32 s each on one H200.", "r²SCAN force constants by finite differences, in our DFT code, 3 runs (162 atoms): 227 to 473 s each on 8 vCPUs (AMD EPYC).", "the molecule H₂ in each method, in our DFT code (2 atoms): 104 s on one H200.", "rough r²SCAN relaxations of a search, in our DFT code, 26 runs (161 to 162 atoms): 160 to 2,662 s each on 4 vCPUs (AMD EPYC, Intel Xeon).", "single points in HSE06, DD-PBE0, HISS, with the search for lower states, in our DFT code (162 atoms): 1,202 s on 16 vCPUs (Intel Xeon).", "HSE06 relaxation and single point, in our DFT code (162 atoms): 805 s on 16 vCPUs (Intel Xeon).", "r²SCAN relaxation and single point, in our DFT code (161 atoms): 12 s on one H200.", "single points in r²SCAN, HSE06, DD-PBE0, HISS, with the search for lower states, in our DFT code (161 atoms): 153 s on one H200.", "single points in HSE06, with the search for lower states, in our DFT code (161 atoms): 38 s on one H200."]}